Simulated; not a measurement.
{"formula": "Ba2Zn2Al3", "space_group": "C2/m", "property": "optical response and colour of a metal", "method": {"name": "r²SCAN", "program": "dft", "known_error": "In our tests on 21 metals, its reflectance near 633 nm missed the measured one by 4 percentage points in the median, but by 19 to 28 in copper, TiN and AuAl₂, and in an earlier test by 38 in VN."}, "notes": ["The spectrum is that of independent particles, without local fields or spin–orbit coupling. The free electrons' damping isn't calculated, but taken as 0.1 eV. The transitions between bands are smeared by 0.1 eV, and their lifetimes, which would smooth peaks and dips, are left out.", "A reflectance is a flat surface's at normal incidence, and the colour is that of its mirror reflection in daylight. They and ε are means over polarisations. The film is free-standing and has that mean ε, and the sunlight is AM1.5G. The sphere is far smaller than the wavelength, and a value for a range is a mean over photon energy. The dip is the lowest clear local minimum from 390 to 750 nm, and its place is only rough.", "The lowest plasmon is taken as the first energy at which ε₁ rises through zero with an ε₂ under 2, or under 5 if that zero is sharp. The strongest peak of energy loss can lie far higher. Over 8 eV ε₁ often grazes zero, so the plasmon can be many eV wide, and another zero could have counted. Its energy hasn't been tested against measurement."], "values": {"unscreened_plasma_energy_of_free_electrons_eV": 3.31, "least_unscreened_plasma_energy_over_polarisations_eV": 1.76, "polarisation_of_plasmon_and_onset": "in the direction in which the crystal conducts best", "lowest_plasmon_eV": 10.16, "interband_onset_eV": null, "reflectance_percent": {"450 nm": 50, "550 nm": 48, "633 nm": 48, "650 nm": 49}, "permittivity_at_633_nm": {"ε1": 0.17, "ε2": 14}, "dip_in_reflectance": {"wavelength_nm": 600, "reflectance_percent": 47}, "interband_ε2": {"0.5 eV": 46, "0.75 eV": 34, "1 eV": 26, "1.25 eV": 21, "1.5 eV": 16, "2 eV": 13, "3 eV": 13, "5 eV": 4.5}, "colour_CIELAB": {"L*": 75, "a*": 0, "b*": -2, "C*": 2}, "sunlight_absorbed_by_an_opaque_piece_percent": 46, "daylight_through_a_10_nm_film_percent": 31, "width_of_hyperbolic_range_eV": 0.0, "absorption_of_a_small_sphere_in_water_um2_per_um3": {"400 to 700 nm": 17, "700 to 1350 nm": 6.2}, "mean_interband_ε2_from_800_to_2500_nm": 27}, "structure": {"cell": {"a": 12.742, "b": 4.347, "c": 7.185, "beta": 100.79}, "sites": [["Ba", "4i", 0.3221, 0, 0.2697], ["Zn", "4i", 0.4196, 0, 0.8154], ["Al", "2a", 0, 0, 0], ["Al", "4i", 0.0606, 0, 0.3694]], "relaxed_in": "r²SCAN", "starting_structure": "a calculated one from the Alexandria database"}, "ground_state": {"method": "r²SCAN", "program": "dft", "energy_above_hull_meV_per_atom": 63, "magnetic_order": "none"}, "notes_on_the_results": {"notes": ["The free electrons' plasma energy is 3.31 eV (4.3 along b, 3.4 nearly perpendicular to the ab plane and 1.8 at 3° from a). The plasmon is given for light polarised in the direction in which the crystal conducts best. With the transitions between bands, the lowest plasmon lies at 10.16 eV, where that polarisation's ε₁ rises through zero and ε₂, with the free electrons' part, is 0.39.", "For light polarised in the direction in which the crystal conducts best, the ε₂ of the transitions between bands is already over 1 at 0.3 eV, the lowest energy that is looked at, so no onset is given. A clear window, in which it stays under 1 just above the plasmon, is looked for only where the plasmon lies under 5 eV.", "At 633 nm, by axis, ε is −3.3 + 15i along b, −1.4 + 13i along c and 5.2 + 13i perpendicular to the bc plane. Depending on the polarisation, the reflectance runs from 41 to 54%, a contrast of 13 points.", "The absorption of a small sphere of it in water has no strong, clear peak between 0.5 and 5 eV, but rises to 133 μm² per μm³ by 5 eV. The sphere's plasmon needs ε₁ near −3.5 and a small ε₂.", "From 0.41 eV to 4.00 eV, ε₁ is negative for one polarisation and positive for another. But to count as hyperbolic it has to be larger in size than ε₂ in both, and no such range is 0.05 eV wide. Within that stretch it comes nearest at 1.28 eV, where ε is −13 + 22i along b and 9.9 + 13i at 5° from a."]}, "run_times": {"this_property": ["r²SCAN single point with independent-particle optics (7 atoms, 300 k-points, 150-point k-mesh for the optics, 92 bands, k·p interpolation between the k-points): 1.7 min on 4 vCPUs (Intel Xeon)."]}}